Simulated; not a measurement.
{"material": "amorphous Hf₆₄Sc₃₆ oxide", "nominal_atomic_percent": {"Hf": 22.7, "O": 64.54, "Sc": 12.77}, "how_its_cells_were_made": "The learned potential PET-MAD-S 1.6 cooled 6 melts of about 100 atoms (starting temperature 3900 to 4500 K) at 93 to 780 K/ps, with its pressure corrected to DFT's, to 45% of their starting temperature, and then to 300 K in a few ps. VASP, in r²SCAN+rVV10 without spin, then relaxed each glass's atoms and volume at 0 K. Springs kept the hot anions from pairing. So fast a quench leaves more disorder than a real glass has, and the composition may really crystallise or unmix.", "cell": "Number 1 of 6. One cell's values scatter about the glass's.", "atoms_in_the_cell": {"Hf": 22, "O": 62, "Sc": 12}, "structure": {"method": "A learned potential's quench, last relaxed in r²SCAN+rVV10 by our DFT code.", "cubic_cell_side_angstrom": 10.68, "positions_angstrom": {"Hf": [[3.39, 1.9, 2.35], [4.87, 9.89, 0.3], [4.86, 9.64, 3.68], [7.63, 7.98, 0.41], [9.8, 8.33, 7.22], [0.31, 4.21, 7.25], [5.56, 5.35, 10.1], [1.95, 9.35, 5.96], [8.84, 5.78, 9.27], [0.99, 6.53, 4.36], [7.37, 2.94, 7.26], [7.61, 3.52, 1.51], [7.36, 0.31, 2.02], [6.3, 6.42, 2.83], [9.49, 1.21, 5.07], [4.25, 0.17, 7.44], [2.1, 3.46, 10.57], [4.16, 4.0, 7.56], [7.04, 9.81, 6.04], [1.61, 9.41, 2.29], [9.6, 2.5, 9.86], [2.96, 6.91, 0.75]], "O": [[7.98, 7.53, 2.57], [10.01, 0.54, 9.4], [2.79, 9.34, 4.12], [6.15, 8.08, 6.58], [7.64, 1.37, 5.8], [8.88, 4.3, 0.1], [1.17, 8.02, 0.63], [7.01, 6.45, 9.09], [4.02, 9.8, 9.15], [7.96, 4.05, 5.69], [6.25, 0.7, 0.16], [4.48, 5.92, 1.78], [8.73, 10.16, 7.24], [6.24, 10.57, 7.79], [4.25, 1.96, 8.25], [9.4, 6.88, 0.21], [5.21, 7.74, 3.92], [0.14, 10.5, 5.66], [2.01, 6.39, 2.53], [7.79, 1.83, 8.95], [2.57, 3.7, 1.89], [0.47, 10.45, 1.06], [0.16, 5.01, 5.44], [3.84, 4.17, 9.65], [4.8, 0.4, 2.27], [5.39, 5.31, 4.37], [6.14, 9.02, 1.64], [10.22, 5.72, 3.09], [6.15, 3.88, 8.71], [8.55, 9.77, 0.68], [9.23, 0.16, 3.23], [8.89, 8.45, 9.1], [0.78, 2.9, 8.94], [6.98, 9.96, 3.9], [3.58, 8.58, 6.82], [2.86, 6.03, 4.91], [0.28, 8.32, 3.3], [4.29, 3.02, 3.72], [8.63, 8.36, 5.5], [8.67, 1.79, 1.03], [6.95, 2.12, 2.89], [2.26, 4.12, 7.12], [5.53, 3.13, 6.31], [1.81, 0.84, 2.86], [6.79, 6.1, 0.87], [5.88, 3.64, 0.66], [3.44, 8.87, 1.46], [0.63, 9.33, 8.13], [3.48, 1.8, 0.3], [6.33, 8.92, 9.81], [9.94, 2.63, 3.71], [1.61, 5.44, 0.01], [4.34, 7.0, 10.0], [7.53, 4.7, 3.11], [2.32, 0.43, 6.92], [10.34, 2.34, 6.56], [5.0, 10.52, 5.48], [9.08, 3.94, 8.29], [4.68, 5.95, 7.51], [0.37, 2.73, 0.71], [10.17, 6.25, 7.87], [0.71, 7.77, 5.92]], "Sc": [[10.52, 9.33, 10.2], [7.82, 10.45, 9.11], [4.61, 6.84, 5.69], [0.2, 6.22, 1.32], [6.19, 3.39, 4.44], [9.3, 4.42, 4.28], [8.99, 8.79, 3.64], [5.28, 2.28, 9.94], [5.12, 7.99, 8.32], [10.57, 1.42, 2.09], [3.53, 4.93, 3.3], [0.44, 0.71, 7.66]]}}, "density": {"method": "The volume that VASP's r²SCAN+rVV10 gave after the learned potential's quench.", "known_error": "It was 4% from the measured density (root mean square) in 45 oxide glasses and dense films.", "g_per_cm3": 7.44}, "thermal_conductivity": {"method": "Calculated by the harmonic theory of Allen and Feldman, in r²SCAN+rVV10 without spin, by our plane-wave PAW DFT code. That relaxed the cell's atoms again at its volume, to 0.003 eV/Å, and found its force constants by perturbation theory, at 500 eV and Γ. They were interpolated to 4×4×4 wavevectors, with the long-ranged forces of the Born charges. A mode's diffusivity sums its couplings to the others by the heat flux, and we gave that sum's delta function a Gaussian's standard deviation of 1.2 meV, which is four spacings of the lower half of the modes. The modes have Bose–Einstein statistics, and the structure is frozen at every temperature. Anharmonicity, the long free paths of sound waves, any electrons' heat and a film's interfaces are left out.", "known_error": "It usually reads low, and it failed its check on films. For about 55 bulk oxide glasses at room temperature, it gave a median 0.8 of the measured value, and 0.65 to 1.1 for eight in ten. About a quarter of those were measured as diffusivities, which we multiplied by our own heat capacities. For 19 oxide and nitride films the median was 0.8 too, but that range was 0.5 to 1.6, and it predicted the changes between one laboratory's films no better than assuming none. In–Zn and In–Ga–Zn oxides read 0.45 to 0.75, and no oxide of Hf or Zr could be checked. Other temperatures are nearly unchecked, and the cold values can be much lower still, as Si₃N₄'s was at 100 K.", "cautions": ["Some of these results are doubtful; see the notes after them."], "at_300_k_w_per_m_k": 0.863, "along_x_y_and_z_at_300_k_w_per_m_k": [0.813, 0.872, 0.904], "by_temperature_w_per_m_k": {"100 K": 0.423, "150 K": 0.588, "200 K": 0.711, "250 K": 0.8, "300 K": 0.863, "400 K": 0.942, "500 K": 0.985, "600 K": 1.01}, "notes_on_the_results": {"cautions": ["In this cell, some interpolated modes away from Γ are imaginary, and are left out."]}}, "dielectric_response": {"method": "Perturbation theory in r²SCAN+rVV10 by our DFT code, on a shifted 2×2×2 mesh, with the ions' part from the harmonic modes at Γ. One soft mode can dominate that part in a cell.", "known_error": "These weren't themselves checked against measurements. In 356 oxide cells both constants were a median 2% above those of a method in VASP, whose static constant erred by about 25% against measured oxides. That one was 1.6 to 1.8 times too high for five of nine films with much La or Zr, and only 0.4 to 0.6 of the four highest measured constants, those of Nb₂O₅, SrTa₂O₆, LaLuO₃ and a bismuth borate.", "electronic_dielectric_constant": 4.23, "static_dielectric_constant": 23.2, "mean_born_charges_e": {"Hf": 4.87, "O": -2.47, "Sc": 3.81}}, "notes_on_the_results": {"remarks": ["2 of the 6 melts showed Bragg peaks at first, and ended amorphous only when cooled again, faster."]}, "run_times": ["r²SCAN+rVV10 relaxation, perturbation theory with a field and Allen–Feldman sums in our DFT code (96 atoms): 647 s on 16 vCPUs (AMD EPYC)."]}